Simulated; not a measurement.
{"formula": "BaAl2(CO3)2(OH)4·3H2O", "space_group": "P-1", "property": "orbital make-up of the electronic states", "method": {"name": "r²SCAN+rVV10, with Löwdin's projections of the states", "program": "our DFT code", "known_error": "In our tests on 61 crystals, our DFT code and VASP agreed within 0.05 eV on a centre and 1 point on a share nine times in ten, but another choice of orbitals often changes a share by 10 to 60% of itself, and typically moves a centre by 0.1 eV, or by 0.3 for an early metal's d and 0.7 for a metal's p."}, "notes": ["Our DFT code projects the states on free atoms' orbitals, made orthogonal by Löwdin's method, and our own script averages over energy, so counts and shares are approximate.", "A shell's centre is the mean energy of the middle 80% of its filled states, over all its element's atoms, and its marks are the means around their 10% and 90% points. Its count includes its share of the bonds, so a formally empty shell has one too.", "What a shell has below the lowest energy that is counted, as in the 2s bands of N, O and F, is left out, so its count can be short.", "Energies are from the valence-band top, and states are counted down to −12 eV, or −17 for Ba 5p. A shell may have gaps between its marks, so its centre is a mean and needn't be a level. Weight in a distant band can pull a mark far out, and the centre too.", "The shares of the highest filled and the lowest empty state are means over any states that are degenerate with them. Those within 0.3 eV can differ, since a flatter band nearby can outweigh that state.", "The empty d shell of Ba is projected on for the shares, and not for the counts.", "The d shell of Ba is wide enough to take in part of the neighbours' states, so its weight in the filled states can be too high.", "These states are calculated without spin–orbit coupling, which would split Ba 5p.", "The remaining notes are on the crystal's structure and ground state.", "The gap in r²SCAN+rVV10 is typically 20 to 30% too narrow, by our tests."], "caution": "Some of these results are doubtful; see the notes after them.", "values": {"filled_shells": {"Ba 5p": {"electrons_per_atom": 6.0, "centre_eV": -9.87, "lower_mark_eV": -10.1, "upper_mark_eV": -8.4}, "Al 3p": {"electrons_per_atom": 0.7, "centre_eV": -4.83, "lower_mark_eV": -7.9, "upper_mark_eV": -1.9}, "H 1s": {"electrons_per_atom": 0.4, "centre_eV": -6.33, "lower_mark_eV": -7.7, "upper_mark_eV": -3.8}, "C 2p": {"electrons_per_atom": 1.4, "centre_eV": -5.51, "lower_mark_eV": -7.1, "upper_mark_eV": -4.2}, "O 2p": {"electrons_per_atom": 5.0, "centre_eV": -2.98, "lower_mark_eV": -7.1, "upper_mark_eV": -0.5}}, "shares_within_0.3_eV_of_the_valence_band_top_percent": {"O 2p": 96, "Ba 5d": 1, "Al 3p": 1, "the rest": 2}, "shares_within_0.3_eV_of_the_conduction_band_bottom_percent": {"H 1s": 34, "C 2p": 7, "O 2p": 7, "Ba 5d": 3, "Al 3p": 3, "the rest": 45}, "shares_of_the_highest_filled_state_percent": {"O 2p": 98, "the rest": 2}, "shares_of_the_lowest_empty_state_percent": {"H 1s": 35, "O 2p": 3, "Ba 5d": 1, "C 2p": 1, "the rest": 59}}, "structure": {"cell": {"a": 5.633, "b": 9.577, "c": 10.229, "alpha": 116.02, "beta": 95.12, "gamma": 93.28}, "sites": [["Ba", "2i", 0.2238, 0.1368, 0.6712], ["Al", "1a", 0, 0, 0], ["Al", "1c", 0, 0.5, 0], ["Al", "1d", 0.5, 0, 0], ["Al", "1e", 0.5, 0.5, 0], ["H", "2i", 0.0598, 0.214, 0.4039], ["H", "2i", 0.0959, 0.5196, 0.7039], ["H", "2i", 0.1545, 0.7481, 0.499], ["H", "2i", 0.2003, 0.7848, 0.8046], ["H", "2i", 0.2367, 0.4221, 0.417], ["H", "2i", 0.236, 0.2829, 0.0009], ["H", "2i", 0.2542, 0.7061, 0.9657], ["H", "2i", 0.2959, 0.2143, 0.1708], ["H", "2i", 0.347, 0.5601, 0.6781], ["H", "2i", 0.4301, 0.3284, 0.4457], ["C", "2i", 0.28, 0.9568, 0.2281], ["C", "2i", 0.3107, 0.5982, 0.2779], ["O", "2i", 0.0417, 0.8275, 0.546], ["O", "2i", 0.0716, 0.9624, 0.1672], ["O", "2i", 0.0939, 0.5713, 0.2122], ["O", "2i", 0.1819, 0.5764, 0.6596], ["O", "2i", 0.2223, 0.8619, 0.9073], ["O", "2i", 0.2293, 0.3558, 0.9566], ["O", "2i", 0.2598, 0.6253, 0.9985], ["O", "2i", 0.2741, 0.1492, 0.0646], ["O", "2i", 0.2973, 0.9379, 0.3437], ["O", "2i", 0.3063, 0.3242, 0.3693], ["O", "2i", 0.3496, 0.6493, 0.4161], ["O", "2i", 0.4729, 0.9698, 0.1715], ["O", "2i", 0.493, 0.572, 0.2054]], "relaxed_in": "r²SCAN+rVV10", "starting_structure": "a calculated one from the Materials Project"}, "ground_state": {"method": "r²SCAN+rVV10", "program": "our DFT code", "energy_above_hull_meV_per_atom": 0, "magnetic_order": "none"}, "notes_on_the_results": {"notes": ["The highest energy at which Ba 5p holds most of the states is −9.66 eV, and the next band begins 1.00 eV above that.", "The rest of the states lies in shells that aren't named, such as most elements' outer s, or in no orbital, as between the atoms. At the conduction-band bottom it is so large that the named shells are a poor description. Most metals' empty p shells aren't projected on, so their neighbours' counts and shares take in part of that weight."]}, "run_times": {"this_property": ["Our DFT code, r²SCAN+rVV10 single point with density of states, 2 runs (56 atoms, 45 k-points, 420-point k-mesh for the density of states): 2.1 min each on 16 vCPUs (AMD EPYC).", "Of these, the runs added for the analysis of the shells (methods run: r²SCAN+rVV10) used 34 vCPU-minutes.", "Of these, the runs added for the analysis of the band edges (methods run: r²SCAN+rVV10) used 34 vCPU-minutes.", "A calculation may also rest on runs that weren't added for it."]}}